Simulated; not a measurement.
{"formula": "SrFeGa3", "space_group": "Pm-3m", "property": "orbital make-up of the electronic states", "method": {"name": "r²SCAN, with Löwdin's projections of the states", "program": "our DFT code", "known_error": "In our tests on 61 crystals, our DFT code and VASP agreed within 0.05 eV on a centre and 1 point on a share nine times in ten, but another choice of orbitals often changes a share by 10 to 60% of itself, and typically moves a centre by 0.1 eV, or by 0.3 for an early metal's d and 0.7 for a metal's p."}, "notes": ["Our DFT code projects the states on free atoms' orbitals, made orthogonal by Löwdin's method, and our own script averages over energy, so counts and shares are approximate.", "A shell's centre is the mean energy of the middle 80% of its filled states, over all its element's atoms, and its marks are the means around their 10% and 90% points. Its count includes its share of the bonds, so a formally empty shell has one too.", "Energies are from the Fermi level, and states are counted down to −12 eV, or −17 for Ga 4s and Ga 4p. A shell may have gaps between its marks, so its centre is a mean and needn't be a level. Weight in a distant band can pull a mark far out, and the centre too.", "Densities of states are of both spins, and are converged to about 5%, except beside narrow peaks and in dips. Those at the Fermi level are averaged over about 0.1 eV, so beside a steep edge they take in its tail.", "The rest of the states lies in shells that aren't named, such as most elements' outer s, or in no orbital, as between the atoms. Most metals' empty p shells aren't projected on, so their neighbours' counts and shares take in part of that weight.", "The empty d shell of Sr is projected on for the shares, and not for the counts.", "The d shell of Sr is wide enough to take in part of the neighbours' states, so its weight at the Fermi level can be too high.", "The remaining notes are on the crystal's structure and ground state.", "r²SCAN puts the magnetic metals Cr, Fe and Co too low in energy beside many of their compounds, so one that has been made can seem unstable, most of all where that element is among its competing phases.", "r²SCAN can give a metal moments that are too large, or that the real one lacks, and can choose the wrong order."], "values": {"filled_shells": {"Fe 3d": {"electrons_per_atom": 6.9, "centre_eV": -2.94, "lower_mark_eV": -4.3, "upper_mark_eV": -1.5}, "Ga 4s": {"electrons_per_atom": 1.3, "centre_eV": -6.54, "lower_mark_eV": -8.8, "upper_mark_eV": -4.0}, "Ga 4p": {"electrons_per_atom": 2.3, "centre_eV": -2.99, "lower_mark_eV": -7.1, "upper_mark_eV": -0.9}}, "states_at_the_fermi_level_per_eV_per_atom": 0.45, "mean_states_per_eV_per_atom_in_ranges_from_the_fermi_level": {"−1.5 to 0 eV": 0.24, "−0.3 to 0 eV": 0.55, "0 to 0.3 eV": 0.43, "0 to 1.5 eV": 0.6}, "shares_at_the_fermi_level_percent": {"Fe 3d": 34, "Ga 4p": 32, "Sr 4d": 29, "Ga 4s": 2, "the rest": 2}, "states_at_the_fermi_level_per_eV_per_atom_of_its_element": {"Sr 4d": 0.66, "Fe 3d": 0.77, "Ga 4s": 0.016, "Ga 4p": 0.25}}, "structure": {"cell": {"a": 4.655}, "sites": [["Sr", "1a", 0, 0, 0], ["Fe", "1b", 0.5, 0.5, 0.5], ["Ga", "3c", 0, 0.5, 0.5]], "relaxed_in": "r²SCAN", "starting_structure": "a calculated one from the Alexandria database"}, "ground_state": {"method": "r²SCAN", "program": "our DFT code", "energy_above_hull_meV_per_atom": 154, "magnetic_order": "antiferromagnetic"}, "notes_on_the_results": {"notes": ["Within 1.5 eV of the Fermi level the density of states, per eV and atom and averaged over about 0.1 eV, is highest (1.16) at +0.65 eV. It stays above half of that from +0.53 to +0.93 eV. Within 1.5 eV of the Fermi level it is lowest (0.047) at −0.60 eV."]}, "run_times": {"this_property": ["Our DFT code, r²SCAN single point with density of states, 2 runs (10 atoms, 7×7×7 k-mesh, 12×12×12 k-mesh for the density of states, spin-polarised): 15 to 16 s each on 16 vCPUs (AMD EPYC).", "Of these, the runs added for the analysis of the shells (methods run: r²SCAN) used 4.3 vCPU-minutes.", "Of these, the runs added for the analysis of the Fermi level (methods run: r²SCAN) used 4.0 vCPU-minutes.", "A calculation may also rest on runs that weren't added for it."]}}